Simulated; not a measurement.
{"formula": "PuHS", "space_group": "P-6m2", "property": "magnetic ground state among collinear orders", "method": {"name": "r²SCAN", "program": "dft", "known_error": "On compounds of Ce, Yb and the actinides in our tests, it told rightly whether a magnet has a net moment or is an antiferromagnet in 29 of 41, and gave moments to 30 of 43 that have no magnetic order."}, "notes": ["The moments are spins alone, and a site's is that within a sphere whose radius is about 0.4 of its atom's shortest bond.", "The values with spin–orbit coupling rest on a further run, with no atom moved and the spins started along c. All the others leave it out. A small change in an actinide's spin doesn't show that the coupling matters little.", "The polarisation is averaged over about 0.1 eV.", "A partly filled 5f shell has several states in r²SCAN, and a calculation can end in one that is up to 0.1 eV per atom above the lowest, with another gap and another ranking of the magnetic orders. In our tests, r²SCAN's volumes for metals with moments on plutonium ran from 6% too small to 10% too large.", "The moments on plutonium are the spins alone, without the orbital moment, which opposes the spin and is usually as large or larger. The real moments on plutonium, and their order, may be quite different, and in many such metals they vanish. With five 5f electrons plutonium's real moment is about 1 μB at most, and with six it is zero, so a larger spin here doesn't mean a larger real moment.", "r²SCAN can give a metal moments that are too large, or that the real one lacks, and can choose the wrong order."], "caution": "Some of these results are doubtful; see the notes after them.", "structure": {"cell": {"a": 3.838, "c": 3.81}, "sites": [["Pu", "1a", 0, 0, 0], ["H", "1c", "1/3", "2/3", 0], ["S", "1f", "2/3", "1/3", 0.5]], "relaxed_in": "r²SCAN", "starting_structure": "a calculated one from the Alexandria database"}, "values": {"magnetic_order": "ferromagnetic", "kind_of_order_is_decided_in_this_method": false, "net_moment_μB_per_formula_unit": 5.0, "magnetisation_T": 1.2, "site_moments_μB": {"Pu": 4.2, "S": -0.07}, "spin_polarisation_at_fermi_level_percent": 100, "whole_band_gap_of_the_insulating_spin_eV": 2.82, "with_spin_orbit": {"sizes_of_spin_moments_μB": {"Pu": 4.02}, "net_spin_moment_μB_per_formula_unit": 4.83}, "without_it_on_the_same_k_points": {"sizes_of_spin_moments_μB": {"Pu": 4.2}, "net_spin_moment_μB_per_formula_unit": 5.0}, "list_of_orders_from_another_structure_or_filling": [{"order": "spins opposed in 3/4 of the Pu–Pu pairs at 3.82 Å, 1/3 at 5.40 Å and 2/3 at 6.61 Å", "energy_meV_per_magnetic_atom": -39}, {"order": "spins opposed in 3/4 of the Pu–Pu pairs at 3.82 Å, 1/3 at 5.40 Å and 1/3 at 6.61 Å", "energy_meV_per_magnetic_atom": -27}, {"order": "spins opposed in half of the Pu–Pu pairs at 3.82 Å, 2/3 at 5.40 Å and 2/3 at 6.61 Å", "energy_meV_per_magnetic_atom": -26}, {"order": "spins opposed in half of the Pu–Pu pairs at 3.82 Å, 2/3 at 5.40 Å and 1/3 at 6.61 Å", "energy_meV_per_magnetic_atom": -19.0}, {"order": "parallel spins", "energy_meV_per_magnetic_atom": 0}]}, "ground_state": {"method": "r²SCAN", "program": "dft", "energy_above_hull_meV_per_atom": 14}, "notes_on_the_results": {"notes": ["By their coarse meshes of k-points, the list's energies can be several meV off.", "The crystal lies 14 meV per atom above another structure of this formula, one built by analogy with a form of CeHSe, in space group P6_3/mmc.", "The magnetic order is undecided, since an order that lay near or below parallel spins in rougher runs has no final run on this structure. The values are for the lowest that has one.", "This is the lowest state found from six collinear starts. The list's distances and energies, per Pu, are from rougher runs with fewer k-points, on the structure to which parallel spins first relaxed. With the two compared states relaxed and with the full k-points, the best other state lies 14.1 meV per Pu higher. The list leaves out further states, from +7.4 up.", "Parallel spins gain 57 meV per Pu by a distortion that changes the crystal's symmetry, to which an opposed order led. Much of that gain may come from another filling of the f orbitals, and not from the atoms' moves.", "Another order, which lay 27 meV per Pu below parallel spins in the rougher runs, has no final run on this state's structure. So their lead may be smaller.", "The list is from before parallel spins gained 57 meV per Pu, so its differences hold much of that gain, and aren't couplings of the spins.", "It is a half-metal, with its gap in the minority spin. DFT can miss strong correlation in the 5f bands of plutonium, so the real states at the Fermi level may be quite different.", "The ground state's bands, in r²SCAN, touch or overlap only slightly, and that functional can close a real gap.", "Spin–orbit coupling takes the ground state's density of states at the Fermi level from 0.17 to 0.14 per eV per atom."]}}